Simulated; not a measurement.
{"formula": "BaCa(CO3)2", "space_group": "P2_1/m", "property": "point defect", "of": {"defect": "Ba vacancy"}, "method": {"name": "r²SCAN supercell at one k-point, searched from several starting structures in PBEsol, corrected for its size, and set against HSE06's band edges", "program": "VASP 6.6.1, with our DFT code for the band edges and the permittivity, and pydefect 0.10.1 for the correction", "known_error": "This sort of defect wasn't checked systematically, but donors' levels deeper than 0.1 eV were 0.4 eV from measured ones on average, and anion vacancies' 0.6 eV, and localised holes were up to 0.8 eV too deep; formation energies were 0.5 eV off for Schottky and Frenkel pairs, nearly all in halides, and a like calculation of neutral oxygen vacancies was 0.8 eV off."}, "notes": ["Charges from +2 to −2 were calculated, in a supercell of 80 atoms whose images lie 10.3 Å apart. There, at one mean-value k-point, away from Γ, VASP relaxed 46 defect structures with PBEsol, and then, with r²SCAN, the best at each charge that the defect held. A relaxation stops, often at its first step in the second functional, once it is predicted to gain under 4 meV more in the first or 8 meV in the second, and that gain is counted. One that runs out of steps may have up to 50 meV left. The size correction (after Kumagai and Oba) uses a static permittivity of 7.4 to 9.6 by axis.", "The remaining notes are on the crystal's structure and ground state.", "The gap in r²SCAN is typically 20 to 30% too narrow, by our tests."], "caution": "Some of these results are doubtful; see the notes after them.", "structure": {"cell": {"a": 6.541, "b": 5.249, "c": 8.094, "beta": 106.21}, "sites": [["Ba", "2e", 0.2102, 0.25, 0.3518], ["Ca", "2e", 0.3038, 0.25, 0.8767], ["C", "2e", 0.7478, 0.25, 0.399], ["C", "2e", 0.7531, 0.25, 0.8854], ["O", "2e", 0.64, 0.25, 0.5085], ["O", "2e", 0.9374, 0.25, 0.8638], ["O", "4f", 0.1923, 0.5382, 0.6538], ["O", "4f", 0.3475, 0.5394, 0.1064]], "relaxed_in": "r²SCAN", "starting_structure": "a measured one from the Crystallography Open Database"}, "values": {"host_band_gap_eV": 6.72, "stable_charges": [0, -1, -2], "further_charges_may_be_stable": true, "transition_levels": [{"charges": "0/-1", "above_valence_band_eV": null, "below_conduction_band_eV": null}, {"charges": "-1/-2", "above_valence_band_eV": 2.14, "below_conduction_band_eV": 4.58, "kind": "hole localised at the defect"}], "formation_energy_with_fermi_level_at_valence_band_top_eV": {"0": null, "-1": 3.88, "-2": 6.02}, "formation_energy_with_fermi_level_in_mid_gap_eV": -0.71, "growth_for_these_energies": {"favours_the_defect": "most", "chemical_potentials_from_elements_at_0_K_eV": {"Ba": -7.09}, "in_equilibrium_with": ["O₂ gas at 1000 K and 1 bar", "solid CaCO₃ from the Materials Project", "solid CO₂ from the Materials Project"]}, "opposite_growth": {"chemical_potentials_from_elements_at_0_K_eV": {"Ba": -3.62}, "in_equilibrium_with": ["elemental C", "solid BaCO₃ from the Materials Project", "solid CaO from the Materials Project"], "adds_to_formation_energy_eV": 3.47}, "unpaired_electrons": {"-1": 1, "-2": 0}, "capture_of_a_carrier": {"charge_before": -1, "captures": "electron", "zero_phonon_line_eV": 4.58, "relaxation_energy_eV": 1.3, "mean_phonon_energy_meV": 89, "huang_rhys_factor": null, "classical_barrier_to_nonradiative_capture_eV": 2.06, "emission_peak_if_radiative_eV": 3.28, "emission_width_at_300_K_eV": 0.83}}, "ground_state": {"method": "r²SCAN", "program": "our DFT code", "energy_above_hull_meV_per_atom": 0, "magnetic_order": "none"}, "notes_on_the_results": {"notes": ["Aligned by the mean electrostatic potential, HSE06's valence-band top lies 0.87 eV below r²SCAN's, and its conduction-band bottom 0.47 eV above r²SCAN's, whose gap is 5.38 eV with the supercell's settings. Unless it is said below, a deep level stays put while those edges move, so its depth changes by that edge's shift.", "The level (0/−1) isn't given: a further hole may well be held like the one before it, but this method can't show how deeply. At the level (−1/−2) the hole is localised on a single O (one with 2 Ba and 1 C neighbours). Its energy is taken from the orbital that it empties, in the distorted cell with that orbital filled, since r²SCAN would spread it out, and moves with the valence-band top from r²SCAN to HSE06. It isn't known whether the defect can turn positive.", "At a charge of −2, its 11 nearest O (at first 2.74 to 3.15 Å away) move about 0.2 Å outwards, and its 5 nearest C (at first 3.15 to 3.30 Å away) move about 0.1 Å outwards. At a charge of −1 the defect has the localised hole. 62% of its orbital is on one O, with 35% in all on two more O nearby. The first O's bond to C, of 1.27 Å, lengthens by 0.02 Å, and its 2 bonds to Ba, of 2.65 to 2.89 Å, lengthen by between 0.20 and 0.48 Å. The O moves 0.31 Å relative to those neighbours.", "At a charge of 0 it or the atoms near it can rearrange, but the best such structure that was found misses being stable by 0.33 eV where it comes nearest: one O atom nearby moves 1.1 Å, and then has 1 C at 1.42 Å and 1 O at 1.50 Å, while 5 other O atoms move 0.6 to 1.0 Å.", "At a charge of −1 the defect can capture an electron from the conduction-band bottom, which frees 4.58 eV. The atoms then move, by 5.0 amu^½ Å in mass-weighted distance, and give 1.30 eV to phonons, so the emission peaks at 3.28 eV. Of that relaxation, 0.45 eV is the correction for the cell's size, mostly for the ions' polarisation beyond it. The motion and its forces are only those within the cell. By the forces that set off that motion, the phonons' mean energy is 89 meV, and so the Huang–Rhys factor is 15. That makes the band 0.80 eV wide at half its height in the cold, and 0.83 eV at 300 K. The two states' parabolas cross 2.1 eV up, which is the classical barrier to capture without light. Any error in HSE06's gap passes into these energies. Stiff modes rule the phonons' mean energy, and far softer ones the atoms' motion, so that Huang–Rhys factor can't be trusted. The electron is taken from its band's edge, though by this method it first traps itself in this crystal, by 1.86 eV, which would lower the zero-phonon line by as much. In our tests in GaN, this method's emission peaks were 0.15 to 0.9 eV too low.", "At a charge of +2, +1 and 0 at least one starting structure didn't settle, or rearranged the whole cell, and is left out. At a charge of 0 or above, the vacancy's holes can bond the anions around it in many ways. So further starting structures brought those anions together, or moved one towards the empty site. The most promising new structures, if any, were also relaxed in r²SCAN, and count where it finds them clearly lower. A still lower one isn't ruled out.", "These further numbers aren't settled. By r²SCAN's own states, at +2, +1, 0, −1 and −2, without the trapped one, (0/−2) lies 1.03 eV above the valence-band top, and the metastable (0/−1) lies 1.47 eV above the valence-band top. A carrier in a wide orbital is counted from its band edge there, and moves with it from r²SCAN to HSE06. The energy of so spread a hole depends on the cell. At its one k-point, the perfect crystal's highest filled level lies 0.18 eV below the valence-band top.", "With the Fermi level at the conduction-band bottom, Ca on Ba's site and a distant vacancy of Ca together cost 2.7 eV less, so there this vacancy may turn into such a pair. By this method a hole also traps itself in the perfect crystal, by 0.83 eV, so no more than the rest of its depth binds it to the defect.", "These numbers aren't settled, and are only for information. With the Fermi level at the valence-band top, the formation energy came out at 3.63 eV or less at a charge of 0. A bound isn't a run's energy, but that of the next charge with a weakly bound carrier added.", "O₂ is taken as no richer than at 1000 K and 1 bar, and all else is at 0 K. With the Fermi level less than 3.71 eV below the conduction-band bottom its energy is below zero, so it would form until it had pushed the Fermi level back.", "Only the nearest neighbours are listed, so longer bonds may be left out. HSE06 often makes so wide a gap too narrow, by a few tenths of an eV or, in the widest, by over 2 eV, so levels may lie further from one edge or both than is given, and one just inside the true gap may be missed. The edges' error also passes into the formation energies of charged states, and of those with a shallow or localised carrier."]}, "run_times": {"this_property": ["Our DFT code, r²SCAN single point (20 atoms, 36 k-points): 9 s on 4 vCPUs (AMD EPYC).", "Our DFT code, HSE06 single point with band energies (20 atoms, 24 k-points, bands at 2 k-points): 53 s on 16 vCPUs (AMD EPYC).", "Our DFT code, r²SCAN single point with band energies (20 atoms, 72 k-points, bands at 4 k-points): 15 s on 4 vCPUs (AMD EPYC).", "Our DFT code, r²SCAN DFPT Γ-point phonons, permittivity and Born charges with their ground state (20 atoms, 36 k-points, further k-points of its own for the field's response): 36 s on 16 vCPUs (AMD EPYC).", "pydefect, finite-size charge corrections, 32 runs: 1 to 5 s each on 4 vCPUs, summing to 76 s.", "Its runs, timed or not, include those on the perfect crystal, and any on an element, but not those behind its hull of competing phases."]}}